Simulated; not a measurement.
{"material": "amorphous Ta₀.₇Zr₀.₃O₂.₃₅ on Si", "family": "amorphous insulators on silicon, germanium and other cubic channels", "design": {"channel": "Si", "host": "Ta", "guest": "Zr", "share": 0.3, "nitrogen": 0}, "what": "one cell of amorphous Ta₀.₇Zr₀.₃O₂.₃₅", "formula": "Ta20Zr9O68", "method": "Quenched from the melt with the learned potential PET-MAD, which also gave the vibrations, and relaxed with its cell in r²SCAN (our DFT code). The gap with vibrations is from one snapshot, so its difference from the gap at rest is noisy. A gap is at Γ. It passes over one filled level for every 20 anions, and up to as many empty ones that are spread over fewer than ten atoms. The optical permittivity is from r²SCAN in VASP.", "check_against_measurements": {"summary": "This method failed its check, against internal photoemission from one group on 12 channels and photoemission from seven groups on silicon. Between channels, a change in the insulator's conduction edge over the channel's valence edge was 0.68 eV off (root mean square), where 0.5 was allowed and predicting no change gives 0.70. A change of insulator was 0.69 eV off for electrons, against 0.64, and 0.87 for holes, against 0.92. Without silica, both were about twice as far off as predicting no change. Against internal photoemission, the conduction edges of insulators other than silica lay 0.5 eV too low on silicon, on average, and 0.5 eV too high on germanium. Barriers for holes were 0.7 eV too high on average, and Al₂O₃'s and HfO₂'s on silicon 0.9 to 2.3 eV too high. Nine of the alloy channels weren't compared, SiGe among them. The channel's gap, which the barrier for electrons subtracts, is unchecked, as are the density, the permittivity and the bonds.", "properties": {}}, "caveats": ["By our own rule, a cell is partly crystallised if its cations' strongest Bragg peak is over half a perfect crystal's. Glassy ones have 0.15 to 0.4 of it, and some lie between.", "The hybrid's gaps of these glasses can miss those of real films by about 2 eV either way. Silica's is 9.9 eV against a measured 8.9 (Afanas'ev and Stesmans, 2000)."], "quench_ps": 14.4, "partly_crystallised": false, "density_g_cm3": 6.739, "optical_permittivity_zz": 4.239, "gap_ev": {"r2scan": 4.125, "hse06": 5.197, "dielectric_dependent_pbe0": 5.834, "dielectric_dependent_pbe0_with_vibrations": 5.458}, "cations": {"Ta": {"anions_around": 5.85, "median_bond_angstrom": 1.977}, "Zr": {"anions_around": 6.333, "median_bond_angstrom": 2.135}}, "largest_force_left_ev_angstrom": 0.045, "structure_from_learned_potential": {"lattice_angstrom": [[11.151, 0.0, 0.0], [0.0, 11.151, 0.0], [0.0, 0.0, 11.151]], "sites_fractional": [["O", 0.6245, 0.9128, 0.7126], ["Ta", 0.1176, 0.7773, 0.1931], ["O", 0.6383, 0.1588, 0.7161], ["O", 0.7188, 0.5747, 0.0074], ["Ta", 0.0658, 0.6914, 0.8846], ["O", 0.9653, 0.5618, 0.7917], ["O", 0.4546, 0.2907, 0.6135], ["O", 0.1459, 0.4564, 0.5858], ["O", 0.541, 0.1989, 0.3797], ["O", 0.2125, 0.5879, 0.3525], ["O", 0.6711, 0.5051, 0.7765], ["O", 0.5862, 0.7933, 0.9627], ["O", 0.4632, 0.0926, 0.1691], ["O", 0.9554, 0.4232, 0.12], ["Ta", 0.5368, 0.0421, 0.6547], ["Ta", 0.6285, 0.6424, 0.3129], ["O", 0.6635, 0.3572, 0.5589], ["O", 0.5428, 0.6722, 0.1681], ["Ta", 0.2222, 0.0689, 0.4945], ["O", 0.7914, 0.597, 0.5913], ["O", 0.8054, 0.2961, 0.3777], ["O", 0.4464, 0.629, 0.3662], ["Zr", 0.3467, 0.4995, 0.2504], ["Ta", 0.443, 0.0509, 0.0089], ["Ta", 0.5218, 0.3516, 0.4386], ["O", 0.7876, 0.3238, 0.7932], ["O", 0.3254, 0.1663, 0.9682], ["O", 0.3489, 0.5323, 0.072], ["O", 0.2998, 0.7229, 0.2007], ["O", 0.3759, 0.9008, 0.0265], ["O", 0.2151, 0.3773, 0.228], ["O", 0.7688, 0.5325, 0.2854], ["Zr", 0.8658, 0.5819, 0.1269], ["Ta", 0.8392, 0.4893, 0.7184], ["O", 0.4789, 0.3636, 0.8682], ["O", 0.7511, 0.744, 0.8058], ["Zr", 0.702, 0.7643, 0.6099], ["O", 0.5498, 0.6826, 0.6935], ["O", 0.3122, 0.7902, 0.7874], ["Zr", 0.5919, 0.3366, 0.7385], ["O", 0.0142, 0.7083, 0.5134], ["O", 0.1466, 0.7738, 0.0202], ["O", 0.3244, 0.0773, 0.3699], ["O", 0.8354, 0.0387, 0.8212], ["O", 0.1797, 0.8301, 0.3545], ["Zr", 0.0115, 0.8637, 0.5885], ["O", 0.1953, 0.5879, 0.8611], ["O", 0.0762, 0.1775, 0.0462], ["O", 0.4295, 0.8778, 0.3348], ["O", 0.6224, 0.5076, 0.4295], ["Zr", 0.4157, 0.7211, 0.0554], ["Ta", 0.0811, 0.317, 0.1513], ["Zr", 0.3286, 0.4633, 0.9017], ["O", 0.3563, 0.4072, 0.4555], ["O", 0.0316, 0.228, 0.2852], ["O", 0.8054, 0.9335, 0.0461], ["O", 0.4943, 0.4059, 0.2742], ["Ta", 0.8086, 0.9049, 0.207], ["Zr", 0.9215, 0.1519, 0.4047], ["O", 0.1776, 0.0394, 0.8414], ["Ta", 0.7952, 0.4425, 0.4485], ["O", 0.603, 0.0492, 0.9569], ["Ta", 0.2874, 0.3636, 0.6154], ["Ta", 0.6315, 0.6444, 0.8836], ["O", 0.7717, 0.7395, 0.2184], ["Ta", 0.0978, 0.569, 0.471], ["Ta", 0.1683, 0.2121, 0.9071], ["O", 0.1895, 0.9293, 0.6081], ["Ta", 0.2837, 0.9546, 0.7525], ["Ta", 0.5089, 0.0286, 0.3242], ["Ta", 0.8719, 0.1804, 0.7464], ["O", 0.3584, 0.0536, 0.6163], ["O", 0.6427, 0.9578, 0.2484], ["O", 0.2532, 0.3139, 0.7792], ["O", 0.8415, 0.0264, 0.3245], ["Ta", 0.3299, 0.7525, 0.3992], ["O", 0.4325, 0.0139, 0.8105], ["O", 0.3615, 0.5088, 0.6964], ["Zr", 0.712, 0.9206, 0.8932], ["O", 0.2512, 0.6698, 0.5513], ["O", 0.0455, 0.8064, 0.7615], ["O", 0.6576, 0.7531, 0.4332], ["O", 0.4147, 0.8031, 0.5516], ["Ta", 0.3803, 0.6831, 0.6729], ["O", 0.2009, 0.2239, 0.5499], ["O", 0.0246, 0.2189, 0.8011], ["O", 0.9641, 0.4922, 0.4072], ["O", 0.4552, 0.6167, 0.8983], ["O", 0.8838, 0.1464, 0.5867], ["O", 0.8392, 0.8764, 0.5931], ["O", 0.5699, 0.0118, 0.4962], ["O", 0.8957, 0.3933, 0.5959], ["O", 0.9859, 0.8838, 0.2017], ["O", 0.0252, 0.6461, 0.2134], ["O", 0.9368, 0.6755, 0.9915], ["O", 0.0561, 0.0276, 0.4645], ["O", 0.1817, 0.3651, 0.9898]]}, "structure_after_r2scan": {"lattice_angstrom": [[10.762, 0.096, 0.045], [0.096, 11.573, -0.212], [0.045, -0.212, 10.941]], "sites_fractional": [["O", 0.6296, 0.9243, 0.7008], ["Ta", 0.117, 0.7752, 0.203], ["O", 0.6607, 0.1635, 0.7339], ["O", 0.7197, 0.588, 0.0008], ["Ta", 0.0778, 0.6893, 0.875], ["O", 0.9711, 0.5608, 0.7979], ["O", 0.4519, 0.2298, 0.6674], ["O", 0.1642, 0.4257, 0.5762], ["O", 0.5634, 0.1908, 0.3579], ["O", 0.2232, 0.5972, 0.3511], ["O", 0.6723, 0.5106, 0.7757], ["O", 0.5708, 0.796, 0.9587], ["O", 0.4675, 0.0875, 0.1716], ["O", 0.9603, 0.4412, 0.0998], ["Ta", 0.5275, 0.0654, 0.6649], ["Ta", 0.6275, 0.6492, 0.3027], ["O", 0.6308, 0.3652, 0.5698], ["O", 0.5212, 0.66, 0.1624], ["Ta", 0.2099, 0.0707, 0.4875], ["O", 0.789, 0.5938, 0.5867], ["O", 0.7712, 0.3216, 0.3778], ["O", 0.4484, 0.6378, 0.3751], ["Zr", 0.3584, 0.518, 0.2362], ["Ta", 0.4385, 0.0478, 0.0097], ["Ta", 0.5612, 0.3469, 0.4046], ["O", 0.7973, 0.3325, 0.7838], ["O", 0.3294, 0.167, 0.9698], ["O", 0.3214, 0.5545, 0.0654], ["O", 0.2997, 0.7554, 0.222], ["O", 0.3615, 0.9102, 0.0398], ["O", 0.2219, 0.3963, 0.2339], ["O", 0.781, 0.5477, 0.2734], ["Zr", 0.8697, 0.5941, 0.1134], ["Ta", 0.8431, 0.4886, 0.7153], ["O", 0.4905, 0.3677, 0.8987], ["O", 0.7499, 0.7487, 0.7982], ["Zr", 0.6975, 0.7717, 0.6077], ["O", 0.5384, 0.6863, 0.6905], ["O", 0.3108, 0.7907, 0.8235], ["Zr", 0.5955, 0.339, 0.749], ["O", 0.0284, 0.6559, 0.5594], ["O", 0.1701, 0.7512, 0.0272], ["O", 0.3259, 0.0825, 0.3637], ["O", 0.8443, 0.0266, 0.8091], ["O", 0.1496, 0.811, 0.4008], ["Zr", 0.0293, 0.8266, 0.5685], ["O", 0.2174, 0.5893, 0.8247], ["O", 0.077, 0.1914, 0.0525], ["O", 0.4175, 0.8828, 0.3858], ["O", 0.633, 0.5177, 0.4195], ["Zr", 0.389, 0.7367, 0.0442], ["Ta", 0.0846, 0.3379, 0.1487], ["Zr", 0.3298, 0.4507, 0.904], ["O", 0.3978, 0.3611, 0.4698], ["O", 0.0105, 0.2644, 0.2811], ["O", 0.8051, 0.9252, 0.0422], ["O", 0.5067, 0.4165, 0.2553], ["Ta", 0.8007, 0.9087, 0.2048], ["Zr", 0.9061, 0.1703, 0.3871], ["O", 0.1827, 0.0379, 0.8409], ["Ta", 0.8113, 0.4701, 0.4381], ["O", 0.6044, 0.0461, 0.9526], ["Ta", 0.3098, 0.3383, 0.623], ["Ta", 0.6273, 0.6543, 0.8788], ["O", 0.764, 0.7445, 0.2134], ["Ta", 0.1201, 0.5431, 0.4754], ["Ta", 0.1642, 0.2033, 0.9033], ["O", 0.1457, 0.9594, 0.6106], ["Ta", 0.2778, 0.9362, 0.7406], ["Ta", 0.502, 0.0317, 0.3338], ["Ta", 0.8574, 0.1708, 0.739], ["O", 0.3522, 0.0312, 0.6079], ["O", 0.627, 0.9355, 0.2561], ["O", 0.2486, 0.3096, 0.7872], ["O", 0.8237, 0.0562, 0.288], ["Ta", 0.3273, 0.7533, 0.4239], ["O", 0.4259, 0.0024, 0.8084], ["O", 0.3899, 0.4741, 0.7048], ["Zr", 0.715, 0.9235, 0.8803], ["O", 0.2742, 0.625, 0.5634], ["O", 0.0623, 0.8006, 0.758], ["O", 0.6484, 0.7553, 0.4334], ["O", 0.3475, 0.808, 0.6036], ["Ta", 0.3657, 0.6611, 0.7105], ["O", 0.2025, 0.2138, 0.5603], ["O", 0.0153, 0.2096, 0.8018], ["O", 0.9804, 0.4916, 0.3843], ["O", 0.4488, 0.6148, 0.8888], ["O", 0.8778, 0.1522, 0.5746], ["O", 0.8542, 0.8515, 0.5608], ["O", 0.5707, 0.0358, 0.5041], ["O", 0.9009, 0.4015, 0.5794], ["O", 0.9844, 0.882, 0.2159], ["O", 0.027, 0.6488, 0.2148], ["O", 0.9463, 0.6975, 0.987], ["O", 0.0555, 0.0622, 0.4128], ["O", 0.1855, 0.3636, 0.9916]]}, "run_times": ["r²SCAN and HSE06 on the channel's crystal in our DFT code (8 atoms): 26 s on 16 vCPUs (Intel Xeon).", "melt, quench and vibrations of the glass with PET-MAD, 6 runs (97 atoms): 1,960 to 2,048 s each on 4 vCPUs (AMD EPYC).", "r²SCAN relaxation of the glass in our DFT code, 6 runs (97 atoms): 258 to 1,275 s each on 16 vCPUs (AMD EPYC, Intel Xeon).", "levels of the glass in our DFT code, once with HSE06 and twice with dielectric-dependent PBE0, 6 runs (97 atoms): 197 to 772 s each on 16 vCPUs (AMD EPYC, Intel Xeon).", "melt and quench of the insulator on the channel with PET-MAD, 10 runs (218 atoms): 701 to 1,344 s each on 16 vCPUs (AMD EPYC, Intel Xeon).", "r²SCAN relaxation of the stack in our DFT code, 10 runs (218 atoms): 162 to 527 s each on 16 vCPUs (AMD EPYC, Intel Xeon)."]}